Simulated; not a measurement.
{"reaction": "SnCl4 + NH3 → SnCl3(NH2) + HCl", "what": "Exchange of Cl in tin tetrachloride with NH3, in the gas", "ligands": {"NH2": "amido"}, "about": "Each species is calculated as one uncharged molecule in vacuum, in its lowest form found, whatever its form in a real solid, liquid or vapour. Molecules are chosen to fill series, and some have never been made.", "series": ["Exchange of Cl in MCl4 with NH3, in the gas", "Exchange of X in SnX4 with NH3, in the gas", "Exchange of Cl in SnCl4 with a co-reactant, in the gas"], "method": {"program": "The DFT code, in Gaussian basis sets, with all electrons and scalar relativity (X2C).", "structures": "Shapes, conformers and spins were searched with the learned potential OrbMol-v2. The lowest few of each spin were then relaxed in PBE0-D3(BJ), which also gave the harmonic vibrations. That used x2c-TZVPPall on C and H, and the energies' basis on other atoms.", "energies": "Single points on those structures, each with a search for lower electronic states, in x2c-TZVPPall (quadruple zeta from K on) with added diffuse functions, and with no counterpoise correction. Open shells are unrestricted, and so is a singlet where that lowers it. Each species has the spin that is lowest in ωB97M-V, which is the main method. ωB97M(2) is a double hybrid.", "CCSD(T)": "On restricted Hartree–Fock orbitals, in x2c-TZVPPall, plus MP2's change on going to x2c-QZVPPall with added diffuse functions. Hf to Hg instead have cc-pwCVTZ-PP and cc-pwCVQZ-PP, with core potentials. The valence is correlated, with any shells just under it, and the rest is frozen. It isn't extrapolated to a complete basis.", "thermal_terms": "An ideal gas at 1 bar, of rigid rotors with PBE0-D3(BJ)'s unscaled harmonic vibrations. The entropy of modes under about 100 cm⁻¹ is damped by Grimme's formula. Only one conformer counts, so entropies and free energies of floppy molecules are rough. All the methods share these terms, and the spin–orbit shift.", "charges_and_bond_orders": "Intrinsic charges and spin populations come from the DFT code's own form of intrinsic atomic orbitals, and bond orders are Wiberg–Mayer indices in similar orbitals.", "spin_orbit_coupling": "Its shift is that of self-consistent two-component PBE0, in a triple-zeta basis with spin–orbit core potentials on heavy atoms. A light degenerate radical has its first-order lowering instead, and a free F, Cl or Br atom has its hydride's shift plus that lowering (an atom's from the DFT code's built-in PBE atom)."}, "check_against_measurements": "This reaction counts as unchecked, as the check had too few cases like it. On 30 measured exchange enthalpies (nearly all the mean, per ligand, of replacing all of a centre's halides, methyls or hydrides with HF or water), ωB97M-V is off by a mean of 5 kJ/mol (11%), and passes the marks that were set beforehand.", "check_of_the_search": "Of 139 random reactions that were searched again, with 2.5 times the effort and other random starts, 0 of 263 species and 2 of 32 saddles came out over 4 kJ/mol lower. The largest fall in a barrier was 41 kJ/mol (13%). The reaction enthalpies moved by a mean of 0.1 kJ/mol (0.04%). That leaves out 1 whose repeat hadn't ended.", "products_less_reactants": {"enthalpy_at_298_K_kJ_per_mol": {"ωB97M-V": 66.8, "PBE0-D3(BJ)": 68.6, "r²SCAN-D4": 68.4, "ωB97M(2)": 65.3, "CCSD(T)": 62.8}, "agreement": "The 5 values agree on its sign. They span 6 kJ/mol, or 9% of ωB97M-V's.", "its_parts_kJ_per_mol": {"ωB97M-V electronic energy": 75.6, "spin–orbit shift": 0.0, "PBE0-D3(BJ) zero-point energy": -9.4, "heating to 298 K": 0.6}, "PBE0-D3(BJ)_entropy_at_298_K_J_per_mol_K": 23, "ωB97M-V_Gibbs_energy_at_1_bar_kJ_per_mol": {"298 K": 60, "500 K": 55, "700 K": 50}, "D3(BJ)_dispersion's_part_of_PBE0's_value_kJ_per_mol": 0.2}, "barrier": {"path": "One step, in the reactant's spin, in which one molecule of the co-reactant binds to the centre, and passes a hydrogen to the leaving ligand's donor atom. No other mechanism was searched, and one may be faster. Any complex of the two reactants isn't calculated here. Where a Lewis acid meets a base such as NH3 or H2O, the barrier from their complex can be higher by 100 kJ/mol or more.", "search": "It's the lowest found in 16 tries with the learned potential OrbMol-v2, refined in PBE0-D3(BJ). It was followed downhill to both sides in PBE0-D3(BJ) too.", "check_against_measurements": "This kind of step is unchecked, as the check had no such case. A check on 9 measured activation energies (of β-hydride elimination from alkyls of B, Al and Ga, and of the decay of SiH4, Si2H6 and GeH4) missed its marks, as only 5 gave a saddle in PBE0. With ωB97M-V added for such saddles, 9 of the same cases give one, and ωB97M-V is off by a mean of 10 kJ/mol (6.3%), and most on Si2H6, whose saddle lies under its products. Its changes between like molecules are 83% off, and too few are clear for a verdict.", "notes": ["In enthalpy the saddle lies below the separate products, so parting those takes more than this barrier."], "from_the_separate_reactants_to_the_saddle_without_tunnelling": {"enthalpy_at_298_K_kJ_per_mol": {"ωB97M-V": 61.3, "PBE0-D3(BJ)": 50.5, "r²SCAN-D4": 47.8, "ωB97M(2)": 63.0, "CCSD(T)": 62.3}, "agreement": "The 5 values agree on its sign. They span 15 kJ/mol, or 25% of ωB97M-V's.", "its_parts_kJ_per_mol": {"ωB97M-V electronic energy": 71.6, "spin–orbit shift": 0.1, "PBE0-D3(BJ) zero-point energy": -6.1, "heating to 298 K": -4.3}, "PBE0-D3(BJ)_entropy_at_298_K_J_per_mol_K": -132, "ωB97M-V_Gibbs_energy_at_1_bar_kJ_per_mol": {"298 K": 101, "500 K": 129, "700 K": 157}, "D3(BJ)_dispersion's_part_of_PBE0's_value_kJ_per_mol": -9.9}, "saddle_in_PBE0-D3(BJ)": {"imaginary_wavenumber_cm⁻¹": 428, "breaking": [{"bond": "N–H", "length_Å": 1.371, "order": 0.36}, {"bond": "Sn–Cl", "length_Å": 3.247, "order": 0.09}], "forming": [{"bond": "Cl–H", "length_Å": 1.474, "order": 0.56}, {"bond": "Sn–N", "length_Å": 2.066, "order": 0.68}], "moving_hydrogen's_intrinsic_charge_e": 0.25, "centre's_intrinsic_charge_e": 1.37, "atoms_Å": "Sn 0.000 0.000 0.000; Cl -2.867 -0.739 -1.332; Cl 2.205 0.647 0.269; Cl -1.242 1.549 1.121; Cl -0.109 -2.155 0.737; N -0.304 0.119 -2.040; H -1.610 -0.290 -1.956; H -0.172 1.060 -2.395; H 0.307 -0.505 -2.557"}}, "rates": {"method": "Transition-state theory for this one path, with no tunnelling or recrossing, for a free precursor molecule in 100 Pa of the co-reactant. It's capped where the step or its reverse would outrun the collisions of hard spheres 5 Å across. Where the two bind by over about 90 kJ/mol, most of the precursor can be held as their complex, and reacts more slowly than this. It's the forward rate alone, in the high-pressure limit, so a small molecule at a reactor's pressure can be far slower, and a surface far faster. The rates aren't checked against measurements, and an error of 10 kJ/mol changes one 8-fold at 300 °C. The methods share their entropies, whose error can be tenfold too, and isn't in the spread.", "200 °C": {"log10_of_the_rate_per_s": {"ωB97M-V": -3.8, "PBE0-D3(BJ)": -2.6, "r²SCAN-D4": -2.3, "ωB97M(2)": -4.0, "CCSD(T)": -3.9}, "spread_across_methods_in_powers_of_ten": 1.7, "in_ωB97M-V": {"set_by": "the saddle", "ΔH_kJ_per_mol": 62, "log10_of_the_prefactor_of_exp(−ΔH/RT)_per_s": 3.0}}, "300 °C": {"log10_of_the_rate_per_s": {"ωB97M-V": -2.6, "PBE0-D3(BJ)": -1.6, "r²SCAN-D4": -1.4, "ωB97M(2)": -2.8, "CCSD(T)": -2.7}, "spread_across_methods_in_powers_of_ten": 1.4, "in_ωB97M-V": {"set_by": "the saddle", "ΔH_kJ_per_mol": 63, "log10_of_the_prefactor_of_exp(−ΔH/RT)_per_s": 3.1}}, "400 °C": {"log10_of_the_rate_per_s": {"ωB97M-V": -1.7, "PBE0-D3(BJ)": -0.9, "r²SCAN-D4": -0.7, "ωB97M(2)": -1.9, "CCSD(T)": -1.8}, "spread_across_methods_in_powers_of_ten": 1.2, "in_ωB97M-V": {"set_by": "the saddle", "ΔH_kJ_per_mol": 64, "log10_of_the_prefactor_of_exp(−ΔH/RT)_per_s": 3.2}}}, "species": [{"species": "SnCl4", "name": "tin tetrachloride", "formula": "Cl4Sn", "spin": "singlet", "starts_relaxed": {"by the learned potential": 16, "by DFT, until clearly higher": 3}, "in_PBE0-D3(BJ)": {"bonds_to_the_centre": [{"ligand": "Cl", "count": 4, "distances_Å": {"Sn–Cl": 2.289}, "bond_order": 0.85, "relaxed_force_constant_N_per_m": 251, "ligand's_intrinsic_charge_e": -0.33}], "angles_degrees": {"Cl–Sn–Cl": [109, 110]}, "centre's_charge_e": {"intrinsic": 1.31, "Bader": 2.07}, "dipole_moment_D": 0.0, "highest_filled_level_eV": -9.78, "orbital_gap_eV": 6.59, "zero_point_energy_kJ_per_mol": 12.7, "entropy_at_298_K_J_per_mol_K": 364, "strongest_harmonic_infrared_bands_[cm⁻¹,km/mol]": [[123, 30], [403, 194]], "atoms_Å": "Sn 0.000 0.000 0.000; Cl -1.517 -1.010 -1.386; Cl 2.059 0.006 -1.000; Cl -0.657 2.154 0.410; Cl 0.115 -1.151 1.976"}}, {"species": "NH3", "name": "ammonia", "formula": "H3N", "smiles": "N", "spin": "singlet"}, {"species": "SnCl3(NH2)", "name": "amidotrichlorotin", "formula": "H2Cl3NSn", "spin": "singlet", "starts_relaxed": {"by the learned potential": 24, "by DFT, until clearly higher": 4}, "in_PBE0-D3(BJ)": {"bonds_to_the_centre": [{"ligand": "Cl", "count": 1, "distances_Å": {"Sn–Cl": 2.312}, "bond_order": 0.8, "relaxed_force_constant_N_per_m": 229, "ligand's_intrinsic_charge_e": -0.37}, {"ligand": "Cl", "count": 2, "distances_Å": {"Sn–Cl": 2.297}, "bond_order": 0.85, "relaxed_force_constant_N_per_m": 243, "ligand's_intrinsic_charge_e": -0.35}, {"ligand": "NH2", "count": 1, "distances_Å": {"Sn–N": 1.997}, "bond_order": 0.87, "relaxed_force_constant_N_per_m": 282, "ligand's_intrinsic_charge_e": -0.31}], "angles_degrees": {"Cl–Sn–Cl": [107, 110], "Cl–Sn–N": [108, 116]}, "centre's_charge_e": {"intrinsic": 1.38, "Bader": 2.09}, "dipole_moment_D": 2.46, "highest_filled_level_eV": -8.63, "orbital_gap_eV": 6.19, "zero_point_energy_kJ_per_mol": 76.0, "entropy_at_298_K_J_per_mol_K": 393, "strongest_harmonic_infrared_bands_[cm⁻¹,km/mol]": [[388, 62], [398, 69], [560, 129], [671, 35], [3539, 33]], "atoms_Å": "Sn 0.000 0.000 0.000; Cl 1.933 0.566 1.136; Cl -1.257 1.912 -0.206; Cl -1.106 -1.552 1.283; N 0.264 -0.766 -1.825; H 0.830 -1.606 -1.812; H 0.695 -0.105 -2.460"}}, {"species": "HCl", "name": "hydrogen chloride", "formula": "HCl", "smiles": "Cl", "spin": "singlet"}], "run_times": ["search over shapes, conformers and spins, with the learned potential OrbMol-v2, 4 runs (2 to 7 atoms): 9 to 32 s each on 4 vCPUs (AMD EPYC).", "PBE0-D3(BJ) relaxations and vibrations, in the DFT code, 4 runs (2 to 7 atoms): 4 to 426 s each on 4 vCPUs (AMD EPYC).", "single points in four functionals, with PBE0's charges and bond orders, in the DFT code, 5 runs (2 to 9 atoms): 8 to 136 s each on 4 vCPUs (AMD EPYC).", "PBE0 single points without and with spin–orbit coupling, in the DFT code, 5 runs (2 to 9 atoms): 3 to 19 s each on 4 vCPUs (AMD EPYC).", "CCSD(T) in a triple-zeta basis, and MP2 in a quadruple-zeta one, in the DFT code (5 atoms): 21 s on 8 vCPUs (AMD EPYC).", "CCSD(T) in a triple-zeta basis, and MP2 in a quadruple-zeta one, in the DFT code, 2 runs (2 to 4 atoms): 3 s each on 4 vCPUs (AMD EPYC).", "CCSD(T) in a triple-zeta basis, and MP2 in a quadruple-zeta one, in the DFT code, 2 runs (7 to 9 atoms): 26 to 81 s each on 16 vCPUs (AMD EPYC).", "search for the saddle point, with the learned potential OrbMol-v2 (9 atoms): 79 s on 4 vCPUs (AMD EPYC).", "PBE0-D3(BJ) saddle search and vibrations, in the DFT code (9 atoms): 667 s on 4 vCPUs (AMD EPYC)."]}